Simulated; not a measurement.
{"formula": "RbOs2O6", "space_group": "Fd-3m", "property": "relaxed structure and ground state", "method": {"name": "optB86b-vdW", "program": "VASP 6.6.1", "in_general": "The crystal is relaxed with density functional theory in VASP, a plane-wave PAW code, using optB86b-vdW, a nonlocal van der Waals functional, with spin. DFT starts from a learned potential's guess (PET-MAD or PET-OMat) where that lies near the starting structure, and from the starting structure too where the guess goes far. A few collinear magnetic orders are tried wherever a moment survives, and the relaxation keeps the starting symmetry unless such an order lowers it. All this is at 0 K, for perfectly ordered crystals, without zero-point energy, spin–orbit coupling or a Hubbard U. VASP gives the energies, forces and stresses, and our own optimiser moves the atoms and the cell, with the stress corrected for the finite cutoff."}, "values": {"volume_Å3_per_atom": 14.53, "density_g_per_cm3": 7.14, "formation_energy_eV_per_atom": -1.354, "band_gap_eV": 0.0, "magnetic_order": "none"}, "structure": {"origin_choice": 2, "cell": {"a": 10.151}, "sites": [["Rb", "8a", 0.125, 0.125, 0.125], ["Os", "16d", 0.5, 0.5, 0.5], ["O", "48f", 0.4343, 0.125, 0.125]], "relaxed_in": "optB86b-vdW", "starting_structure": "a measured one from the Crystallography Open Database", "before_relaxation": {"space_group": "Fd-3m", "origin_choice": 2, "cell": {"a": 10.114}, "sites": [["Rb", "8a", 0.125, 0.125, 0.125], ["Os", "16d", 0.5, 0.5, 0.5], ["O", "48f", 0.4332, 0.125, 0.125]]}}, "measured": ["Measured at 300 K: a = 10.114 Å (Galati et al., Journal of Materials Chemistry, 2006; COD 7202515). The relaxed volume is 1.1% larger. In the measured cell, the relaxed fractional coordinates put every atom within 0.02 Å of its measured place."], "notes_on_the_results": {"notes": ["Relaxed RbOs₂O₆: space group Fd-3m, 18 atoms in the primitive cell, 14.53 Å³ per atom, 7.14 g/cm³", "Neighbours: Rb has 18 O (6 at 3.14 and 12 at 3.64 Å). Os has 6 O at 1.91 Å [OsO₆ octahedron]. O has 2 Os at 1.91 Å (139° apart) and 3 Rb (1 at 3.14 and 2 at 3.64 Å). The shortest Os–Os distance is 3.59 Å.", "Formation energy: −1.354 eV per atom, from bcc Rb (space group Im-3m), hcp Os (space group P6_3/mmc) and O₂ molecules.", "Magnetism: no moments. No lower state came from starting with parallel or opposed spins.", "Band gap (optB86b-vdW): none, so it is a metal. The density of states at the Fermi level, averaged over about 0.1 eV, is 0.32 per eV per atom."]}, "run_times": {"this_calculation": ["VASP, optB86b-vdW single point, 7 runs: from 28 s (18 atoms, 4×4×4 k-mesh, light settings) to 6.8 min (36 atoms, 32 k-points, spin-polarised, light settings) on 32 vCPUs, summing to 17 min.", "The learned potential PET-OMat, finite-difference Hessian to precondition DFT's relaxation (18 atoms): 10 s on 4 vCPUs (AMD EPYC).", "VASP, optB86b-vdW relaxation (18 atoms, 5×5×5 k-mesh, 3 steps): 3.5 min on 32 vCPUs (Intel Xeon).", "VASP, optB86b-vdW single point with band energies (18 atoms, 6×6×6 k-mesh, bands at 32 k-points): 94 s on 32 vCPUs (AMD EPYC).", "Together these used 12 vCPU-hours."]}}